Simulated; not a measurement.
{"formula": "NaCrF4", "space_group": "P2_1/c", "property": "Bader charges", "method": {"name": "r²SCAN+U (U = 1 eV on Cr), with Bader's analysis of the density", "program": "our DFT code", "known_error": "In our tests on over 100 crystals, our DFT code's and VASP's mean charges of an element differed by 0.01 e in the median, and by about 0.3 e at most, in perchlorates, where our DFT code's match a calculation with all the electrons."}, "notes": ["A Bader charge is not an oxidation state: in a salt it's usually smaller, and in an alloy it also counts how the atoms share the space.", "Our own script averages the atoms' charges, and gives any maximum of the density on a bond between two like atoms of a non-metal or metalloid to those atoms.", "The remaining notes are on the crystal's structure and ground state.", "In our tests on five chlorides and bromides, the gap in r²SCAN with a U was up to 1.5 eV too narrow. We have tested no fluoride, whose gap may be several eV too narrow.", "r²SCAN+U can choose the wrong magnetic order, or give one to a crystal that really has none."], "caution": "The crystal's structure or ground state is in some doubt; see the notes after the results.", "values": {"mean_charges_e": {"Na": 0.91, "Cr": 2.08, "F": -0.75}, "mean_basin_volumes_Å3": {"Na": 8.4, "Cr": 7.5, "F": 14.6}}, "structure": {"cell": {"a": 7.785, "b": 5.287, "c": 7.363, "beta": 100.58}, "sites": [["Na", "4e", 0.1404, 0.219, 0.3863], ["Cr", "4e", 0.3316, 0.7408, 0.2011], ["F", "4e", 0.1269, 0.5491, 0.188], ["F", "4e", 0.1966, 0.0225, 0.1226], ["F", "4e", 0.333, 0.6362, 0.95], ["F", "4e", 0.4547, 0.0685, 0.7964]], "relaxed_in": "r²SCAN+U (U = 1 eV on Cr)", "starting_structure": "a measured one from the Crystallography Open Database"}, "ground_state": {"method": "r²SCAN+U", "program": "our DFT code", "energy_above_hull_meV_per_atom": 0, "magnetic_order": "antiferromagnetic"}, "notes_on_the_results": {"notes": ["The remaining notes are on the crystal's structure and ground state.", "In rougher runs, whose k-points may differ, another magnetic order has nearly the lowest one's energy, and a gap in r²SCAN+U that is about 0.4 eV narrower."]}, "run_times": {"this_property": ["Our DFT code, r²SCAN+U single point with Bader charges (24 atoms, 128 k-points, spin-polarised): 48 s on 16 vCPUs (AMD EPYC)."]}}